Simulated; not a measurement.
{"formula": "Ta6Nb5Ir", "space_group": "Immm", "property": "relaxed structure and formation energy", "method": {"name": "r²SCAN", "program": "dft", "known_error": "On alloys and other crystals with few anions or none in our tests, it missed measured formation enthalpies by 0.05 eV per atom and volumes by 1.5% on average. Its competing phases and elements may have used any of our builds. Put on one zero, their energies agreed within 0.13 meV per atom in nine of ten, but about one magnetic run in fifty ended in another state."}, "notes": ["A learned potential took the relaxation's first steps, and DFT finished it. No distortion of lower symmetry was looked for, except any that an order of spins or orbitals brings, so the crystal may be unstable against one.", "The values with spin–orbit coupling rest on a further run, with no atom moved. All the others leave it out.", "The hull is built from a list of measured and predicted phases of these elements, in the same method. Most of those were relaxed by a learned potential and then loosely by DFT, which in a few left the potential's cell as it was.", "In our tests the cohesive energies of 22 transition metals missed by 0.4 eV per atom on average, and a compound carries its elements' errors in proportion.", "The states at the Fermi level are averaged over about 0.1 eV.", "A label such as Ta1 counts that element's sites, in the structure's order.", "The formation energy is relative to bcc Ta, bcc Nb and fcc Ir.", "Our list of phases has no other structure of this formula, so none was compared."], "values": {"formation_energy_eV_per_atom": -0.174, "energy_above_hull_meV_per_atom": 10, "cohesive_energy_eV_per_atom": 7.43, "band_gap_eV": 0.0, "states_at_fermi_level_per_eV_per_atom": 0.93, "unenhanced_sommerfeld_coefficient_mJ_per_K2_per_mol_of_atoms": 2.18, "density_g_per_cm3": 13.74, "volume_Å3_per_atom": 17.55, "magnetic_order": "none", "formation_energy_with_spin_orbit_eV_per_atom": -0.182, "band_gap_with_spin_orbit_eV": 0.0, "states_at_fermi_level_with_spin_orbit_per_eV_per_atom": 0.94, "dimensions_of_bonding": 3, "is_polar": false, "nearest_neighbours_Å": {"Ta–Ir": 2.8, "Ta–Nb": 2.81}, "neighbours": {"Ta1": "6 Nb (2 at 2.81, 2 at 2.82 and 2 at 2.86 Å), 2 Ir at 2.83 Å and 6 Ta (1 at 3.23, 4 at 3.26 and 1 at 3.33 Å)", "Ta2": "1 Ir at 2.80 Å, 7 Nb at 2.81 to 2.86 Å and 6 Ta at 3.25 to 3.31 Å", "Nb1": "8 Ta (4 at 2.81 and 4 at 2.86 Å), 4 Nb at 3.25 Å and 2 Ir at 3.28 Å", "Nb2": "8 Ta (2 at 2.82, 4 at 2.85 and 2 at 2.86 Å) and 6 Nb (2 at 3.25, 2 at 3.28 and 2 at 3.29 Å)", "Nb3": "8 Ta (2 at 2.81, 4 at 2.84 and 2 at 2.85 Å), 2 Ir at 3.27 Å and 4 Nb (2 at 3.28 and 2 at 3.29 Å)", "Ir": "8 Ta (4 at 2.80 and 4 at 2.83 Å) and 6 Nb (4 at 3.27 and 2 at 3.28 Å)"}, "lowest_mixture_of_other_formulas": [{"formula": "Ta2Nb3", "space_group": "C2/m", "share_of_atoms": 0.588, "formation_energy_eV_per_atom": -0.005, "structure_is_by_analogy": true}, {"formula": "Ta3Ir", "space_group": "Pm-3n", "share_of_atoms": 0.333, "formation_energy_eV_per_atom": -0.542, "structure_is_by_analogy": true}, {"formula": "Ta3Nb13", "space_group": "Amm2", "share_of_atoms": 0.078, "formation_energy_eV_per_atom": -0.003, "structure_is_from": "Alexandria"}], "energy_above_that_mixture_meV_per_atom": 10}, "structure": {"cell": {"a": 4.656, "b": 6.558, "c": 13.797}, "sites": [["Ta", "4g", 0, 0.2536, 0], ["Ta", "8l", 0, 0.2481, 0.335], ["Nb", "2b", 0, 0.5, 0.5], ["Nb", "4i", 0, 0, 0.1649], ["Nb", "4j", 0.5, 0, 0.3335], ["Ir", "2c", 0.5, 0.5, 0]], "relaxed_in": "r²SCAN", "before_relaxation": {"source": "a calculated one from the Alexandria database", "space_group": "Immm", "cell": {"a": 4.684, "b": 6.589, "c": 13.834}, "sites": [["Ta", "4g", 0, 0.2533, 0], ["Ta", "8l", 0, 0.2485, 0.3347], ["Nb", "2b", 0, 0.5, 0.5], ["Nb", "4i", 0, 0, 0.1649], ["Nb", "4j", 0.5, 0, 0.3333], ["Ir", "2c", 0.5, 0.5, 0]]}}, "notes_on_the_results": {"notes": ["The relaxed crystal is itself among the listed phases, one from Alexandria.", "No lower state came from starting with parallel or opposed spins."]}, "run_times": {"relaxation_and_ground_state": ["The learned potential PET-MAD, first guess at the structure, which DFT may not use (12 atoms): 11 s on 4 vCPUs (AMD EPYC).", "r²SCAN single point, 13 runs (12 atoms, spin-polarised): from 10 s (48 k-points) to 69 s (160 k-points, light settings) on 4 vCPUs, summing to 5.8 min.", "r²SCAN single point, 7 runs (12 atoms): from 8 s (160 k-points, light settings) to 10 s (160 k-points, spin-polarised, light settings) on 16 vCPUs, summing to 63 s.", "r²SCAN relaxation, 2 runs (12 atoms): 16 s (200 k-points, 6 steps) and 17 s (432 k-points, 4 steps) on 16 vCPUs (AMD EPYC).", "r²SCAN single point with band energies (12 atoms, 192 k-points, bands at 175 k-points): 51 s on 4 vCPUs (Intel Xeon 6975P-C).", "r²SCAN single point with density of states (12 atoms, 135 k-points, 1,080-point k-mesh for the density of states): 16 s on 16 vCPUs (Intel Xeon).", "r²SCAN+SOC single point with density of states (12 atoms, 135 k-points, 1,080-point k-mesh for the density of states): 77 s on 16 vCPUs (Intel Xeon).", "Together these used 78 vCPU-minutes."]}}